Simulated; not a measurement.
{"formula": "NbCoIrGa", "space_group": "F-43m", "property": "relaxed structure and formation energy", "method": {"name": "r²SCAN", "program": "dft", "known_error": "On alloys and other crystals with few anions or none in our tests, it missed measured formation enthalpies by 0.05 eV per atom and volumes by 1.5% on average. Its competing phases and elements may have used any of our builds. Put on one zero, their energies agreed within 0.13 meV per atom in nine of ten, but about one magnetic run in fifty ended in another state."}, "notes": ["A learned potential took the relaxation's first steps, and DFT finished it. No distortion of lower symmetry was looked for, except any that an order of spins or orbitals brings, so the crystal may be unstable against one.", "The values with spin–orbit coupling rest on a further run, with no atom moved and the spins started along c. All the others leave it out.", "The hull is built from a list of measured and predicted phases of these elements, in the same method. Most of those were relaxed by a learned potential and then loosely by DFT, which in a few left the potential's cell as it was.", "In our tests the cohesive energies of 22 transition metals missed by 0.4 eV per atom on average, and a compound carries its elements' errors in proportion.", "Our list of phases has no other structure of this formula, so none was compared.", "r²SCAN puts the magnetic metals Cr, Fe and Co too low in energy beside many of their compounds, so one that has been made can seem unstable, most of all where that element is among its competing phases. In our tests, the formation energies of CoSb, Co₂P, Zr₂Co, HfCo₂, FeGe, FeSi and Cr₃Si lay about 0.1 to 0.2 eV per atom above measured ones, but those of Pt's alloys with Cr or Fe (CrPt₃, FePt, FePt₃ and Fe₃Pt) lay about as far below.", "r²SCAN can choose the wrong magnetic order, or give one to a crystal that really has none."], "caution": "Some of these results are doubtful; see the notes after them.", "values": {"formation_energy_eV_per_atom": -0.504, "energy_above_hull_meV_per_atom": 0, "cohesive_energy_eV_per_atom": 5.78, "band_gap_eV": 0.15, "gap_is_direct": false, "least_direct_gap_eV": 1.0, "density_g_per_cm3": 11.93, "volume_Å3_per_atom": 14.4, "magnetic_order": "ferromagnetic", "kind_of_order_is_decided_in_this_method": true, "net_moment_μB_per_formula_unit": 2.0, "formation_energy_with_spin_orbit_eV_per_atom": -0.499, "band_gap_with_spin_orbit_eV": 0.17, "dimensions_of_bonding": 3, "is_polar": false, "nearest_neighbours_Å": {"Co–Ga": 2.65, "Nb–Co": 2.65, "Nb–Ir": 2.65}, "neighbours": {"Nb": "4 Co at 2.65 Å, 4 Ir at 2.65 Å and 6 Ga at 3.07 Å", "Co": "4 Ga at 2.65 Å, 4 Nb at 2.65 Å and 6 Ir at 3.07 Å", "Ir": "4 Nb at 2.65 Å, 4 Ga at 2.65 Å and 6 Co at 3.07 Å", "Ga": "4 Co at 2.65 Å, 4 Ir at 2.65 Å and 6 Nb at 3.07 Å"}, "lowest_mixture_of_other_formulas": [{"formula": "Co2NbGa", "space_group": "Fm-3m", "share_of_atoms": 0.5, "formation_energy_eV_per_atom": -0.344, "structure_is_from": "the Materials Project"}, {"formula": "NbIrGa", "space_group": "P-62m", "share_of_atoms": 0.231, "formation_energy_eV_per_atom": -0.635, "structure_is_from": "OQMD"}, {"formula": "NbIr3", "space_group": "P6_3/mmc", "share_of_atoms": 0.192, "formation_energy_eV_per_atom": -0.687, "structure_is_by_analogy": true}, {"formula": "Ir3Ga5", "space_group": "P-4n2", "share_of_atoms": 0.077, "formation_energy_eV_per_atom": -0.517, "structure_is_from": "the Materials Project"}], "energy_above_that_mixture_meV_per_atom": -13}, "structure": {"cell": {"a": 6.131}, "sites": [["Nb", "4a", 0, 0, 0], ["Co", "4c", 0.25, 0.25, 0.25], ["Ir", "4d", 0.75, 0.75, 0.75], ["Ga", "4b", 0.5, 0.5, 0.5]], "relaxed_in": "r²SCAN", "before_relaxation": {"source": "a calculated one from the Open Quantum Materials Database", "space_group": "F-43m", "cell": {"a": 6.164}, "sites": [["Nb", "4a", 0, 0, 0], ["Co", "4c", 0.25, 0.25, 0.25], ["Ir", "4d", 0.75, 0.75, 0.75], ["Ga", "4b", 0.5, 0.5, 0.5]]}}, "notes_on_the_results": {"notes": ["The formation energy is relative to bcc Nb, ferromagnetic fcc Co (lower in r²SCAN than its usual form), fcc Ir and α-Ga.", "The NbIr₃ in the mixture lies 9 meV per atom below a measured form, which is in space group Pm-3m (COD 1538111).", "The band gap is indirect, from a point near k = (0.44, 0.44, 0.01) to X. Both edges of the gap belong to the majority spin. The least direct gap within one spin lies at a point near k = (0.67, 0.67, 0). Here k is in the reciprocal axes of the conventional cell.", "Calculated moments can open a gap as narrow as this crystal's in one that is really a metal, as r²SCAN's do in TaSe₂, though a real gap may also be wider."]}, "run_times": {"relaxation_and_ground_state": ["The learned potential PET-OMat, first guess at the structure, which DFT may not use (4 atoms): 7 s on 4 vCPUs (AMD EPYC).", "r²SCAN single point, 12 runs: from 4 s (4 atoms, 7×7×7 k-mesh, light settings) to 36 s (16 atoms, 128 k-points, spin-polarised, light settings) on 4 vCPUs (Intel Xeon), summing to 3.0 min.", "r²SCAN relaxation (4 atoms, 7×7×7 k-mesh, spin-polarised, 4 steps): 10 s on 4 vCPUs (Intel Xeon).", "r²SCAN relaxation (8 atoms, 392 k-points, spin-polarised, 4 steps): 16 s on 16 vCPUs (Intel Xeon).", "r²SCAN single point with band energies, 4 runs (4 atoms, spin-polarised): from 10 s (6×6×6 k-mesh, bands at 14 k-points) to 17 s (9×9×9 k-mesh, bands at 74 k-points) on 4 vCPUs (Intel Xeon), summing to 53 s.", "r²SCAN+SOC single point with band energies (4 atoms, 6×6×6 k-mesh, bands at 14 k-points): 22 s on 4 vCPUs (Intel Xeon).", "Together these used 22 vCPU-minutes."]}}